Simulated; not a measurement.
{"material": "amorphous SiO₂/largely crystalline HfO₂ with an oxide layer of 75% Ca and 25% Sr", "family": "dipole layers between amorphous silica and largely crystalline hafnia", "design": {"dopant": "Sr", "codopant": "Ca", "share": 75}, "added_cations_1e14_per_cm2": {"Ca": 5.44, "Sr": 1.81}, "method": "Learned potentials made this structure. NEP89 quenched the two films, and PET-MAD relaxed them, and then, with every mass set to 25 u, melted the middle of the stack at 5000 K, held it at 3200 K for 4.5 ps, cooled it to 1400 K in 9 ps and then to 100 K, and relaxed it. r²SCAN at 500 eV (PAW, Γ point, dipole correction) then relaxed it for up to 12 steps, towards 0.12 eV/Å. Atoms tagged 0 stayed where the potentials put them, and those tagged 2 moved as one body. The undoped stacks' and crystalline oxides' values were calculated beforehand in the DFT code, with the same PAW files. A threshold shift is the vacuum step of a blank, which is the same stack with a layer of HfO₂, less this stack's.", "check_against_measurements": "This method missed its check: for six elements, differences between mean shifts were 0.32 V off, where 0.25 was allowed and predicting no change gives 0.44. That supports a large change's direction, and not its size. The other quantities are unchecked. No measured shift was compared for Ca. Measured with Sr alone, in other stacks: the most negative of five caps of unknown dose (Kirsch et al., Applied Physics Letters, 2008), whose shifts were 0.25 to 0.6 V in size (Sivasubramani et al., VLSI Symposium 2007).", "limits": "There is no silicon channel, gate metal or fixed charge, and the layer was put at the interface by hand. The potentials have no explicit long-range electrostatics. PET-MAD's energies favour large dipoles more than r²SCAN's do, so it probably exaggerates differences between layers. The slab's free faces can set its gap. The melt's height is fixed by an assumed volume for each oxide, which the added thickness mostly repeats.", "note": "This is one small glass. Its step scatters from glass to glass by 0.6 to 1.2 V, depending on the layer, so only the mean of many is a prediction. A state's shares are as the DFT code divides it among the atoms, and another division would give other shares.", "zero_of_the_shifts": "The blank only adds HfO₂ to HfO₂, which should shift nothing, yet its vacuum step lies 0.26 ± 0.05 V from that of the stack with no layer, for an unknown cause. So the zero of these shifts is unsure by about that much, and those from the blank were mostly more negative than the measured ones.", "threshold_shift_of_all_cells_V": {"mean": -0.994, "standard_error": 0.088, "cells": 128, "mean_from_the_stack_with_no_layer": -0.729}, "r2SCAN": {"vacuum_step_hafnia_less_silica_eV": -1.276, "slab_gap_eV": 4.086, "highest_filled_state_shares": {"O": 0.94, "Si": 0.04, "Hf": 0.0, "Ca": 0.02, "Sr": 0.0}, "lowest_empty_state_shares": {"O": 0.44, "Si": 0.01, "Hf": 0.49, "Ca": 0.04, "Sr": 0.02}, "threshold_shift_V": -0.385, "largest_force_left_eV_per_angstrom": 0.105, "dopants": {"Ca": {"effective_coordination_number": 4.2, "oxygen_bond_angstrom": 2.324, "share_of_its_oxygens_on_Si": 0.74, "share_of_its_oxygens_on_Hf": 0.39}, "Sr": {"effective_coordination_number": 5.26, "oxygen_bond_angstrom": 2.559, "share_of_its_oxygens_on_Si": 0.36, "share_of_its_oxygens_on_Hf": 0.73}}, "Si_O_Si_bridges": 41, "oxygens_on_one_Si": 14, "O_O_bonds": 0}, "structure_from_the_learned_potentials": {"cell_angstrom": [10.5, 10.5, 29.0], "elements": "O O O O O O Si O O O O Si O Si O O O O O O Si Si O O O Si O O Si Si O O Si O O O Si Si O O O Si O Si O Si O O O O O Si Si Si O O Si Si O Si O Si O Si O O O Si O O O Si O Hf Hf O O Hf O Hf Hf O O Hf O O Hf O O O O O Hf Hf Hf O O O O O O Hf O Hf O O O Hf O Hf O Hf Hf Hf O O Hf O O O O O O Hf O O O O O O O O Hf O O O Hf Hf O O Hf Hf O O Ca O O Sr O Ca O Ca Ca Ca Sr O O O O Ca", "tags": "0111001010010010101010111001010000101100101101000110011100100100110111011222112211222222211111112221222212221112211111212111122211211221212221111111111111111111", "positions_angstrom": [[5.513, 0.102, 5.643], [10.121, 0.73, 10.134], [8.119, 7.834, 12.038], [6.387, 7.157, 10.337], [1.048, 9.253, 6.407], [4.401, 6.578, 8.531], [4.338, 3.486, 9.796], [0.268, 1.223, 5.602], [3.477, 0.78, 14.532], [9.171, 1.807, 7.588], [7.974, 6.078, 5.474], [4.945, 0.196, 14.045], [6.774, 4.021, 6.452], [9.333, 6.546, 8.216], [6.973, 2.053, 12.01], [2.059, 8.61, 8.72], [1.544, 7.478, 11.234], [5.366, 3.629, 8.534], [9.19, 6.788, 9.808], [2.837, 3.448, 9.094], [5.164, 7.652, 9.436], [8.251, 4.642, 6.252], [4.316, 4.651, 10.984], [10.493, 7.008, 14.655], [5.904, 1.241, 14.867], [6.03, 10.327, 8.657], [4.247, 4.987, 6.489], [6.351, 0.153, 10.186], [10.263, 1.562, 8.74], [2.389, 8.586, 10.302], [8.074, 7.434, 7.661], [4.642, 2.486, 6.235], [9.298, 1.867, 5.968], [9.106, 3.44, 5.53], [0.351, 0.406, 12.671], [2.879, 0.58, 6.142], [5.828, 1.24, 11.333], [1.344, 5.924, 11.808], [4.71, 0.629, 8.116], [7.489, 8.835, 5.547], [4.01, 8.255, 10.497], [4.408, 0.924, 6.526], [7.766, 5.168, 11.309], [10.442, 8.312, 15.672], [7.22, 0.104, 7.604], [4.132, 4.981, 12.602], [5.75, 8.758, 8.42], [9.016, 5.047, 7.642], [2.831, 7.26, 6.586], [1.612, 2.207, 11.122], [1.955, 10.027, 10.86], [1.318, 0.357, 6.522], [1.547, 7.996, 7.313], [1.498, 3.399, 10.001], [2.575, 5.577, 12.844], [1.333, 4.878, 10.613], [7.268, 7.373, 6.227], [4.265, 6.544, 6.909], [4.124, 2.187, 17.604], [5.257, 3.793, 6.921], [1.049, 0.831, 8.059], [9.783, 5.576, 14.093], [5.643, 7.14, 6.267], [7.098, 10.354, 5.992], [4.681, 2.128, 10.583], [5.211, 6.04, 13.147], [0.276, 7.023, 7.595], [0.886, 0.74, 11.223], [4.338, 3.621, 13.477], [0.196, 3.08, 9.131], [8.124, 0.929, 5.33], [7.934, 6.666, 10.908], [2.238, 4.992, 19.983], [0.478, 1.922, 23.239], [0.478, 7.177, 23.238], [5.73, 3.075, 23.661], [9.213, 8.03, 16.68], [5.808, 3.405, 18.068], [9.232, 8.326, 23.662], [9.229, 9.762, 22.134], [0.386, 5.852, 19.517], [9.256, 1.984, 19.444], [2.223, 8.324, 23.664], [7.478, 7.178, 23.243], [7.477, 0.672, 21.653], [3.977, 0.672, 21.651], [2.228, 4.511, 22.141], [5.728, 8.326, 23.67], [9.228, 5.884, 23.611], [5.741, 4.631, 19.974], [7.273, 2.06, 17.707], [5.906, 7.134, 19.542], [9.38, 8.795, 18.546], [0.501, 1.055, 19.433], [7.506, 0.943, 19.434], [0.395, 10.092, 17.982], [7.481, 3.399, 21.846], [3.978, 5.924, 21.656], [0.481, 5.915, 21.658], [0.825, 7.701, 18.967], [0.48, 3.389, 21.849], [3.977, 7.174, 23.242], [5.725, 0.634, 23.608], [2.227, 9.759, 22.132], [2.568, 3.42, 15.869], [0.478, 8.639, 21.839], [2.231, 5.882, 23.612], [5.73, 4.515, 22.137], [5.509, 9.227, 14.373], [4.03, 0.908, 19.472], [5.043, 0.233, 12.393], [5.728, 9.763, 22.138], [9.232, 4.513, 22.14], [7.49, 5.82, 19.571], [7.528, 9.786, 18.136], [9.248, 4.687, 19.967], [4.354, 2.657, 15.268], [5.717, 2.027, 19.691], [2.226, 3.071, 23.669], [0.028, 4.386, 14.862], [3.978, 3.397, 21.852], [4.013, 4.745, 17.995], [2.251, 10.038, 19.922], [5.502, 8.681, 18.335], [8.971, 7.129, 19.482], [9.227, 0.632, 23.606], [3.979, 8.646, 21.853], [0.477, 0.665, 21.654], [7.291, 4.959, 17.796], [0.867, 4.947, 17.759], [7.477, 5.925, 21.658], [6.208, 7.971, 16.687], [4.109, 5.928, 19.551], [9.228, 3.074, 23.666], [5.726, 5.884, 23.61], [5.652, 10.001, 19.978], [7.478, 1.928, 23.235], [2.175, 8.949, 18.126], [7.477, 8.646, 21.852], [2.227, 0.63, 23.605], [3.977, 1.924, 23.237], [2.337, 3.379, 17.958], [3.959, 10.028, 17.903], [1.471, 8.303, 16.264], [7.286, 9.789, 15.776], [10.416, 5.842, 12.561], [8.206, 5.502, 14.293], [1.097, 1.183, 14.89], [3.623, 7.543, 18.462], [6.976, 4.032, 12.89], [9.262, 10.068, 20.077], [1.769, 5.538, 15.639], [6.529, 5.98, 15.749], [10.047, 8.736, 12.66], [9.278, 3.454, 17.354], [10.001, 9.605, 14.824], [5.707, 3.863, 16.011], [2.339, 2.132, 19.623], [0.798, 2.112, 17.585], [5.791, 8.166, 12.443]]}, "structure_after_r2SCAN": {"cell_angstrom": [10.5, 10.5, 29.0], "elements": "O O O O O O Si O O O O Si O Si O O O O O O Si Si O O O Si O O Si Si O O Si O O O Si Si O O O Si O Si O Si O O O O O Si Si Si O O Si Si O Si O Si O Si O O O Si O O O Si O Hf Hf O O Hf O Hf Hf O O Hf O O Hf O O O O O Hf Hf Hf O O O O O O Hf O Hf O O O Hf O Hf O Hf Hf Hf O O Hf O O O O O O Hf O O O O O O O O Hf O O O Hf Hf O O Hf Hf O O Ca O O Sr O Ca O Ca Ca Ca Sr O O O O Ca", "tags": "0111001010010010101010111001010000101100101101000110011100100100110111011222112211222222211111112221222212221112211111212111122211211221212221111111111111111111", "positions_angstrom": [[5.513, 0.102, 5.643], [10.142, 0.742, 10.14], [8.133, 7.847, 12.017], [6.397, 7.143, 10.326], [1.048, 9.253, 6.407], [4.401, 6.578, 8.531], [4.335, 3.453, 9.786], [0.268, 1.223, 5.602], [3.528, 0.788, 14.526], [9.171, 1.807, 7.588], [7.974, 6.078, 5.474], [4.97, 0.16, 14.038], [6.774, 4.021, 6.452], [9.333, 6.546, 8.216], [6.913, 2.069, 12.02], [2.059, 8.61, 8.72], [1.56, 7.539, 11.232], [5.366, 3.629, 8.534], [9.204, 6.802, 9.802], [2.837, 3.448, 9.094], [5.175, 7.65, 9.433], [8.251, 4.642, 6.252], [4.35, 4.62, 10.959], [10.612, 7.049, 14.528], [5.974, 1.18, 14.835], [6.03, 10.327, 8.657], [4.247, 4.987, 6.489], [6.366, 0.16, 10.179], [10.263, 1.562, 8.74], [2.415, 8.628, 10.29], [8.074, 7.434, 7.661], [4.642, 2.486, 6.235], [9.298, 1.867, 5.968], [9.106, 3.44, 5.53], [0.404, 0.468, 12.648], [2.879, 0.58, 6.142], [5.802, 1.224, 11.326], [1.373, 5.962, 11.745], [4.71, 0.629, 8.116], [7.489, 8.835, 5.547], [4.027, 8.275, 10.487], [4.408, 0.924, 6.526], [7.793, 5.168, 11.294], [10.609, 8.337, 15.565], [7.22, 0.104, 7.604], [4.157, 4.955, 12.565], [5.75, 8.758, 8.42], [9.016, 5.047, 7.642], [2.831, 7.26, 6.586], [1.61, 2.283, 11.116], [2.002, 10.086, 10.824], [1.318, 0.357, 6.522], [1.547, 7.996, 7.313], [1.488, 3.447, 9.969], [2.606, 5.586, 12.772], [1.365, 4.962, 10.507], [7.268, 7.373, 6.227], [4.265, 6.544, 6.909], [4.3, 2.272, 17.499], [5.257, 3.793, 6.921], [1.049, 0.831, 8.059], [9.852, 5.619, 14.022], [5.643, 7.14, 6.267], [7.098, 10.354, 5.992], [4.638, 2.077, 10.559], [5.236, 6.018, 13.108], [0.276, 7.023, 7.595], [0.931, 0.797, 11.202], [4.353, 3.6, 13.436], [0.192, 3.091, 9.109], [8.124, 0.929, 5.33], [7.953, 6.665, 10.901], [2.456, 5.078, 19.856], [0.703, 2.029, 23.121], [0.704, 7.284, 23.119], [5.956, 3.182, 23.542], [9.395, 8.059, 16.588], [6.02, 3.477, 17.947], [9.457, 8.433, 23.544], [9.454, 9.869, 22.015], [0.589, 5.981, 19.413], [9.467, 2.07, 19.345], [2.448, 8.431, 23.545], [7.703, 7.285, 23.124], [7.703, 0.78, 21.534], [4.202, 0.779, 21.532], [2.453, 4.618, 22.022], [5.954, 8.433, 23.551], [9.454, 5.991, 23.492], [5.964, 4.713, 19.86], [7.5, 2.155, 17.6], [6.118, 7.216, 19.463], [9.601, 8.891, 18.417], [0.715, 1.144, 19.315], [7.72, 1.029, 19.314], [0.616, 10.195, 17.825], [7.707, 3.506, 21.727], [4.203, 6.031, 21.537], [0.706, 6.022, 21.539], [1.029, 7.835, 18.89], [0.705, 3.496, 21.73], [4.203, 7.282, 23.123], [5.95, 0.742, 23.489], [2.452, 9.866, 22.014], [2.708, 3.519, 15.812], [0.703, 8.746, 21.721], [2.456, 5.989, 23.493], [5.955, 4.622, 22.018], [5.501, 9.178, 14.361], [4.231, 1.0, 19.354], [5.055, 0.185, 12.38], [5.953, 9.87, 22.02], [9.457, 4.62, 22.021], [7.701, 5.913, 19.451], [7.732, 9.866, 18.022], [9.464, 4.791, 19.842], [4.462, 2.654, 15.247], [5.921, 2.118, 19.564], [2.451, 3.178, 23.55], [0.089, 4.434, 14.817], [4.204, 3.504, 21.733], [4.245, 4.848, 17.864], [2.459, 10.133, 19.789], [5.702, 8.757, 18.267], [9.182, 7.214, 19.33], [9.452, 0.739, 23.488], [4.204, 8.753, 21.734], [0.703, 0.772, 21.536], [7.46, 5.043, 17.678], [1.067, 5.079, 17.662], [7.702, 6.032, 21.54], [6.39, 8.01, 16.636], [4.328, 6.009, 19.44], [9.454, 3.181, 23.547], [5.952, 5.991, 23.492], [5.875, 10.103, 19.871], [7.704, 2.035, 23.117], [2.382, 9.034, 17.993], [7.702, 8.753, 21.733], [2.452, 0.737, 23.486], [4.202, 2.031, 23.118], [2.528, 3.51, 17.892], [4.176, 10.116, 17.787], [1.635, 8.286, 16.161], [7.398, 9.77, 15.676], [10.444, 5.823, 12.476], [8.278, 5.583, 14.23], [1.154, 1.267, 14.851], [3.823, 7.647, 18.415], [7.004, 4.053, 12.891], [9.487, 10.157, 19.949], [1.88, 5.605, 15.509], [6.605, 6.019, 15.679], [10.067, 8.823, 12.575], [9.48, 3.584, 17.274], [10.16, 9.642, 14.743], [5.885, 3.858, 15.865], [2.556, 2.233, 19.534], [0.991, 2.239, 17.519], [5.81, 8.143, 12.43]]}, "run_times": ["melt and quench of 2 cells with the learned potential PET-MAD, 64 runs (160 atoms): 1,913 to 5,039 s each on 4 vCPUs (AMD EPYC, Intel Xeon).", "r²SCAN relaxation, 128 runs (160 atoms): 140 to 830 s each on 16 vCPUs (AMD EPYC, Intel Xeon).", "HSE06 single point, 4 runs (160 atoms): 437 to 638 s each on 16 vCPUs (AMD EPYC)."]}